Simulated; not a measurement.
{"material": "amorphous La₀.₇Be₀.₃O₁.₃₅ on 4H-SiC", "family": "amorphous insulators on GaN and silicon carbide", "design": {"channel": "4H-SiC", "host": "La", "guest": "Be", "share": 0.3, "nitrogen": 0}, "what": "one periodic stack of amorphous La₀.₇Be₀.₃O₁.₃₅ and 4H-SiC(0001), with two interfaces", "formula": "Be12La28C120H24O66Si120", "method": "Quenched from the melt with the learned potential PET-MAD, and partly relaxed in r²SCAN with the channel's inner planes held. The barriers use this stack's line-up, HSE06 edges for the channel, and dielectric-dependent PBE0 edges for the vibrating glass. The channel is two mirrored halves, whose backs are capped with hydrogen and face each other across a gap.", "check_against_measurements": {"summary": "Barriers for holes were compared with 18 photoemission values from three groups, mostly of simple oxides on GaN. A change of insulator within one group's values was 0.63 eV off, against 1.03 eV for predicting no change, but among the metal oxides alone it was hardly better than predicting no change. Barriers for electrons failed the same check (1.6 eV off, no better than no change), and oxynitrides, the interface's own dipole and the other properties are unchecked.", "properties": {"barrier for holes": {"bar": "missed, with an error in a change of 0.63 eV, where 0.5 was allowed and predicting no change gives 1.03", "least_change_taken_as_resolved": "0.65 eV"}}, "failed": {"barrier for electrons": "an error in a change of 1.63 eV, against a bar of 0.50 and 1.60 for predicting no change"}}, "known_limit": "Against 12 measured cases on GaN and SiC, ten of this method's conduction edges were within about 0.8 eV, as often high as low. MgO's was about 3 eV too low, and that of an oxide of Al and Ti 1.5 eV too high. So a change in the barrier for electrons between insulators was no better than predicting none.", "caveats": ["By our own rule, a cell is partly crystallised if its cations' strongest Bragg peak is over half a perfect crystal's. Glassy ones have 0.15 to 0.4 of it, and some lie between.", "The hybrid's gaps of these glasses can miss those of real films by about 2 eV either way. Silica's is 9.9 eV against a measured 8.9 (Afanas'ev and Stesmans, 2000), and MgO's barriers on GaN are 2.3 eV for holes and 0.1 for electrons, against a measured 1.2 and 2.8 (Supardan and colleagues, 2019)."], "quench_ps": 13.8, "partly_crystallised": false, "strongest_bragg_peak_of_the_cations": 0.288, "barriers_ev": {"electrons": 0.852, "holes": 1.681}, "r2scan_gap_at_one_k_point_ev": 1.943, "largest_force_left_ev_angstrom": 0.17, "structure_from_learned_potential": {"lattice_angstrom": [[9.228, 5.328, 0.0], [-9.228, 5.328, 0.0], [0.0, 0.0, 45.693]], "sites_fractional": [["Si", 0.0063, 0.5049, 0.5986], ["Si", 0.1677, 0.8348, 0.5963], ["Si", 0.9986, 0.9996, 0.6015], ["Si", 0.1656, 0.3332, 0.6013], ["Si", 0.3329, 0.6726, 0.5979], ["Si", 0.3317, 0.1657, 0.6016], ["Si", 0.5, 0.5035, 0.6027], ["Si", 0.665, 0.8381, 0.5999], ["Si", 0.4996, 0.0022, 0.5975], ["Si", 0.668, 0.3353, 0.6017], ["Si", 0.8382, 0.6684, 0.601], ["Si", 0.8311, 0.1675, 0.6001], ["C", 0.1676, 0.6688, 0.5832], ["C", 0.3341, 0.0037, 0.5851], ["C", 0.1658, 0.1667, 0.5871], ["C", 0.3335, 0.5021, 0.5872], ["C", 0.5004, 0.8358, 0.5847], ["C", 0.4998, 0.3356, 0.588], ["C", 0.6677, 0.6688, 0.5877], ["C", 0.8338, 0.0019, 0.5863], ["C", 0.6672, 0.1704, 0.5858], ["C", 0.8349, 0.5005, 0.5866], ["C", 0.9999, 0.8357, 0.5856], ["C", 0.0001, 0.3339, 0.5864], ["Si", 0.1665, 0.6666, 0.5433], ["Si", 0.334, 0.0013, 0.5442], ["Si", 0.1664, 0.1665, 0.5454], ["Si", 0.3335, 0.4998, 0.5453], ["Si", 0.5002, 0.834, 0.544], ["Si", 0.4999, 0.334, 0.5458], ["Si", 0.6666, 0.6666, 0.5456], ["Si", 0.8338, 0.0003, 0.545], ["Si", 0.6665, 0.1672, 0.5447], ["Si", 0.8332, 0.4998, 0.5451], ["Si", 0.9992, 0.8338, 0.5446], ["Si", 0.0, 0.3331, 0.545], ["C", 0.1667, 0.5, 0.531], ["C", 0.3333, 0.8333, 0.531], ["C", 0.1667, 1.0, 0.531], ["C", 0.3333, 0.3333, 0.531], ["C", 0.5, 0.6667, 0.531], ["C", 0.5, 0.1667, 0.531], ["C", 0.6667, 0.5, 0.531], ["C", 0.8333, 0.8333, 0.531], ["C", 0.6667, 1.0, 0.531], ["C", 0.8333, 0.3333, 0.531], ["C", 0.0, 0.6667, 0.531], ["C", 0.0, 0.1667, 0.531], ["Si", 0.1667, 0.5, 0.4895], ["Si", 0.3333, 0.8333, 0.4895], ["Si", 0.1667, 1.0, 0.4895], ["Si", 0.3333, 0.3333, 0.4895], ["Si", 0.5, 0.6667, 0.4895], ["Si", 0.5, 0.1667, 0.4895], ["Si", 0.6667, 0.5, 0.4895], ["Si", 0.8333, 0.8333, 0.4895], ["Si", 0.6667, 1.0, 0.4895], ["Si", 0.8333, 0.3333, 0.4895], ["Si", 0.0, 0.6667, 0.4895], ["Si", 0.0, 0.1667, 0.4895], ["C", 0.1667, 0.6667, 0.4757], ["C", 0.3333, 0.0, 0.4757], ["C", 0.1667, 0.1667, 0.4757], ["C", 0.3333, 0.5, 0.4757], ["C", 0.5, 0.8333, 0.4757], ["C", 0.5, 0.3333, 0.4757], ["C", 0.6667, 0.6667, 0.4757], ["C", 0.8333, 0.0, 0.4757], ["C", 0.6667, 0.1667, 0.4757], ["C", 0.8333, 0.5, 0.4757], ["C", 0.0, 0.8333, 0.4757], ["C", 0.0, 0.3333, 0.4757], ["Si", 0.1667, 0.6667, 0.4344], ["Si", 0.3333, 0.0, 0.4344], ["Si", 0.1667, 0.1667, 0.4344], ["Si", 0.3333, 0.5, 0.4344], ["Si", 0.5, 0.8333, 0.4344], ["Si", 0.5, 0.3333, 0.4344], ["Si", 0.6667, 0.6667, 0.4344], ["Si", 0.8333, 0.0, 0.4344], ["Si", 0.6667, 0.1667, 0.4344], ["Si", 0.8333, 0.5, 0.4344], ["Si", 0.0, 0.8333, 0.4344], ["Si", 0.0, 0.3333, 0.4344], ["C", 1.0, 0.5, 0.4208], ["C", 0.1667, 0.8333, 0.4208], ["C", 0.0, 0.0, 0.4208], ["C", 0.1667, 0.3333, 0.4208], ["C", 0.3333, 0.6667, 0.4208], ["C", 0.3333, 0.1667, 0.4208], ["C", 0.5, 0.5, 0.4208], ["C", 0.6667, 0.8333, 0.4208], ["C", 0.5, 1.0, 0.4208], ["C", 0.6667, 0.3333, 0.4208], ["C", 0.8333, 0.6667, 0.4208], ["C", 0.8333, 0.1667, 0.4208], ["Si", 1.0, 0.5, 0.3793], ["Si", 0.1667, 0.8333, 0.3793], ["Si", 0.0, 0.0, 0.3793], ["Si", 0.1667, 0.3333, 0.3793], ["Si", 0.3333, 0.6667, 0.3793], ["Si", 0.3333, 0.1667, 0.3793], ["Si", 0.5, 0.5, 0.3793], ["Si", 0.6667, 0.8333, 0.3793], ["Si", 0.5, 1.0, 0.3793], ["Si", 0.6667, 0.3333, 0.3793], ["Si", 0.8333, 0.6667, 0.3793], ["Si", 0.8333, 0.1667, 0.3793], ["C", 0.1667, 0.6667, 0.3655], ["C", 0.3333, 0.0, 0.3655], ["C", 0.1667, 0.1667, 0.3655], ["C", 0.3333, 0.5, 0.3655], ["C", 0.5, 0.8333, 0.3655], ["C", 0.5, 0.3333, 0.3655], ["C", 0.6667, 0.6667, 0.3655], ["C", 0.8333, 0.0, 0.3655], ["C", 0.6667, 0.1667, 0.3655], ["C", 0.8333, 0.5, 0.3655], ["C", 0.0, 0.8333, 0.3655], ["C", 0.0, 0.3333, 0.3655], ["H", 0.1667, 0.6667, 0.3421], ["H", 0.3333, 0.0, 0.3421], ["H", 0.1667, 0.1667, 0.3421], ["H", 0.3333, 0.5, 0.3421], ["H", 0.5, 0.8333, 0.3421], ["H", 0.5, 0.3333, 0.3421], ["H", 0.6667, 0.6667, 0.3421], ["H", 0.8333, 0.0, 0.3421], ["H", 0.6667, 0.1667, 0.3421], ["H", 0.8333, 0.5, 0.3421], ["H", 0.0, 0.8333, 0.3421], ["H", 0.0, 0.3333, 0.3421], ["Si", 0.9985, 0.5009, 0.0014], ["Si", 0.1678, 0.8351, 0.0008], ["Si", 0.9992, 0.9975, 0.9998], ["Si", 0.1682, 0.334, 0.0004], ["Si", 0.3318, 0.6669, 0.0009], ["Si", 0.3308, 0.1684, 0.999], ["Si", 0.4962, 0.5041, 0.9985], ["Si", 0.6685, 0.8373, 0.001], ["Si", 0.5006, 0.003, 0.9963], ["Si", 0.6697, 0.3401, 0.9992], ["Si", 0.8378, 0.6703, 0.0009], ["Si", 0.8354, 0.1684, 0.0008], ["C", 0.1665, 0.6679, 0.0141], ["C", 0.3358, 0.0036, 0.0125], ["C", 0.1647, 0.1661, 0.0135], ["C", 0.3325, 0.5008, 0.0144], ["C", 0.4995, 0.8363, 0.0128], ["C", 0.4994, 0.3365, 0.0118], ["C", 0.6668, 0.6675, 0.0125], ["C", 0.8355, 0.0019, 0.0144], ["C", 0.6666, 0.1696, 0.0121], ["C", 0.8333, 0.5023, 0.0149], ["C", 0.0015, 0.8352, 0.0147], ["C", 0.002, 0.3352, 0.0135], ["Si", 0.1666, 0.667, 0.0554], ["Si", 0.3343, 0.001, 0.0545], ["Si", 0.1662, 0.1663, 0.0551], ["Si", 0.3334, 0.5, 0.0554], ["Si", 0.4998, 0.8345, 0.0547], ["Si", 0.4998, 0.334, 0.0544], ["Si", 0.6663, 0.6663, 0.0548], ["Si", 0.834, 0.0004, 0.0555], ["Si", 0.666, 0.1668, 0.0544], ["Si", 0.8331, 0.5003, 0.0556], ["Si", 0.0003, 0.8338, 0.0556], ["Si", 0.0005, 0.3335, 0.0552], ["C", 0.1667, 0.5, 0.0688], ["C", 0.3333, 0.8333, 0.0688], ["C", 0.1667, 1.0, 0.0688], ["C", 0.3333, 0.3333, 0.0688], ["C", 0.5, 0.6667, 0.0688], ["C", 0.5, 0.1667, 0.0688], ["C", 0.6667, 0.5, 0.0688], ["C", 0.8333, 0.8333, 0.0688], ["C", 0.6667, 1.0, 0.0688], ["C", 0.8333, 0.3333, 0.0688], ["C", 0.0, 0.6667, 0.0688], ["C", 0.0, 0.1667, 0.0688], ["Si", 0.1667, 0.5, 0.1102], ["Si", 0.3333, 0.8333, 0.1102], ["Si", 0.1667, 1.0, 0.1102], ["Si", 0.3333, 0.3333, 0.1102], ["Si", 0.5, 0.6667, 0.1102], ["Si", 0.5, 0.1667, 0.1102], ["Si", 0.6667, 0.5, 0.1102], ["Si", 0.8333, 0.8333, 0.1102], ["Si", 0.6667, 1.0, 0.1102], ["Si", 0.8333, 0.3333, 0.1102], ["Si", 0.0, 0.6667, 0.1102], ["Si", 0.0, 0.1667, 0.1102], ["C", 0.1667, 0.6667, 0.124], ["C", 0.3333, 0.0, 0.124], ["C", 0.1667, 0.1667, 0.124], ["C", 0.3333, 0.5, 0.124], ["C", 0.5, 0.8333, 0.124], ["C", 0.5, 0.3333, 0.124], ["C", 0.6667, 0.6667, 0.124], ["C", 0.8333, 0.0, 0.124], ["C", 0.6667, 0.1667, 0.124], ["C", 0.8333, 0.5, 0.124], ["C", 0.0, 0.8333, 0.124], ["C", 0.0, 0.3333, 0.124], ["Si", 0.1667, 0.6667, 0.1653], ["Si", 0.3333, 0.0, 0.1653], ["Si", 0.1667, 0.1667, 0.1653], ["Si", 0.3333, 0.5, 0.1653], ["Si", 0.5, 0.8333, 0.1653], ["Si", 0.5, 0.3333, 0.1653], ["Si", 0.6667, 0.6667, 0.1653], ["Si", 0.8333, 0.0, 0.1653], ["Si", 0.6667, 0.1667, 0.1653], ["Si", 0.8333, 0.5, 0.1653], ["Si", 0.0, 0.8333, 0.1653], ["Si", 0.0, 0.3333, 0.1653], ["C", 1.0, 0.5, 0.179], ["C", 0.1667, 0.8333, 0.179], ["C", 0.0, 0.0, 0.179], ["C", 0.1667, 0.3333, 0.179], ["C", 0.3333, 0.6667, 0.179], ["C", 0.3333, 0.1667, 0.179], ["C", 0.5, 0.5, 0.179], ["C", 0.6667, 0.8333, 0.179], ["C", 0.5, 1.0, 0.179], ["C", 0.6667, 0.3333, 0.179], ["C", 0.8333, 0.6667, 0.179], ["C", 0.8333, 0.1667, 0.179], ["Si", 1.0, 0.5, 0.2204], ["Si", 0.1667, 0.8333, 0.2204], ["Si", 0.0, 0.0, 0.2204], ["Si", 0.1667, 0.3333, 0.2204], ["Si", 0.3333, 0.6667, 0.2204], ["Si", 0.3333, 0.1667, 0.2204], ["Si", 0.5, 0.5, 0.2204], ["Si", 0.6667, 0.8333, 0.2204], ["Si", 0.5, 1.0, 0.2204], ["Si", 0.6667, 0.3333, 0.2204], ["Si", 0.8333, 0.6667, 0.2204], ["Si", 0.8333, 0.1667, 0.2204], ["C", 0.1667, 0.6667, 0.2342], ["C", 0.3333, 0.0, 0.2342], ["C", 0.1667, 0.1667, 0.2342], ["C", 0.3333, 0.5, 0.2342], ["C", 0.5, 0.8333, 0.2342], ["C", 0.5, 0.3333, 0.2342], ["C", 0.6667, 0.6667, 0.2342], ["C", 0.8333, 0.0, 0.2342], ["C", 0.6667, 0.1667, 0.2342], ["C", 0.8333, 0.5, 0.2342], ["C", 0.0, 0.8333, 0.2342], ["C", 0.0, 0.3333, 0.2342], ["H", 0.1667, 0.6667, 0.2576], ["H", 0.3333, 0.0, 0.2576], ["H", 0.1667, 0.1667, 0.2576], ["H", 0.3333, 0.5, 0.2576], ["H", 0.5, 0.8333, 0.2576], ["H", 0.5, 0.3333, 0.2576], ["H", 0.6667, 0.6667, 0.2576], ["H", 0.8333, 0.0, 0.2576], ["H", 0.6667, 0.1667, 0.2576], ["H", 0.8333, 0.5, 0.2576], ["H", 0.0, 0.8333, 0.2576], ["H", 0.0, 0.3333, 0.2576], ["La", 0.213, 0.3632, 0.8795], ["Be", 0.0145, 0.835, 0.952], ["O", 0.1706, 0.6957, 0.6793], ["Be", 0.8475, 0.5181, 0.9542], ["O", 0.9948, 0.9929, 0.6374], ["O", 0.4747, 0.5136, 0.9624], ["O", 0.1871, 0.3371, 0.9639], ["Be", 0.3101, 0.8035, 0.6991], ["O", 0.5497, 0.2342, 0.9029], ["O", 0.2601, 0.15, 0.7724], ["La", 0.5945, 0.9994, 0.6682], ["O", 0.2362, 0.5299, 0.7656], ["O", 0.5339, 0.2727, 0.7928], ["O", 0.6822, 0.8563, 0.9655], ["O", 0.1569, 0.8319, 0.965], ["O", 0.672, 0.3335, 0.6374], ["O", 0.3231, 0.6907, 0.633], ["La", 0.3879, 0.0533, 0.7432], ["O", 0.765, 0.5077, 0.8648], ["La", 0.72, 0.7261, 0.6689], ["Be", 0.4895, 0.4211, 0.7309], ["Be", 0.8874, 0.5725, 0.8874], ["O", 0.6526, 0.8471, 0.6352], ["O", 0.3001, 0.5332, 0.9177], ["O", 0.5609, 0.7624, 0.7839], ["La", 0.8063, 0.2633, 0.7416], ["O", 0.3448, 0.8339, 0.9046], ["La", 0.499, 0.2868, 0.8501], ["La", 0.1441, 0.0156, 0.8197], ["O", 0.6751, 0.1969, 0.8293], ["Be", 0.4102, 0.2858, 0.7792], ["Be", 0.8068, 0.6148, 0.7164], ["O", 0.1612, 0.3304, 0.637], ["O", 0.49, 0.7643, 0.8448], ["O", 0.8391, 0.1572, 0.965], ["La", 0.5965, 0.476, 0.9201], ["Be", 0.6771, 0.2806, 0.8017], ["O", 0.756, 0.224, 0.6926], ["O", 0.8796, 0.5315, 0.7334], ["O", 0.3758, 0.9868, 0.6914], ["O", 0.4098, 0.4662, 0.7078], ["O", 0.321, 0.6479, 0.9651], ["La", 0.2706, 0.7768, 0.8542], ["La", 0.2886, 0.5264, 0.6708], ["O", 0.4663, 0.4504, 0.8787], ["O", 0.6951, 0.7224, 0.9041], ["La", 0.8929, 0.4741, 0.6752], ["O", 0.0397, 0.5314, 0.6338], ["O", 0.2847, 0.794, 0.7345], ["La", 0.9444, 0.9644, 0.9005], ["La", 0.9696, 0.1605, 0.6725], ["O", 0.9468, 0.2979, 0.8853], ["La", 0.3654, 0.5332, 0.8098], ["O", 0.4993, 0.0042, 0.9603], ["O", 0.2906, 0.847, 0.8023], ["O", 0.8517, 0.5131, 0.9194], ["La", 0.3306, 0.0367, 0.921], ["La", 0.9195, 0.405, 0.844], ["La", 0.7248, 0.5622, 0.7786], ["O", 0.0519, 0.8436, 0.9184], ["Be", 0.7799, 0.0063, 0.9514], ["O", 0.6981, 0.6587, 0.7348], ["La", 0.1793, 0.2995, 0.7407], ["O", 0.112, 0.0937, 0.7067], ["O", 0.583, 0.5297, 0.8198], ["O", 0.9654, 0.7869, 0.7788], ["O", 0.9328, 0.918, 0.8513], ["La", 0.4651, 0.6903, 0.7393], ["La", 0.6858, 0.7012, 0.854], ["O", 0.1746, 0.5107, 0.8394], ["O", 0.7519, 0.0077, 0.9184], ["O", 0.9803, 0.4969, 0.9656], ["O", 0.5049, 0.2878, 0.7247], ["La", 0.5513, 0.9493, 0.8059], ["O", 0.4967, 0.5072, 0.6389], ["O", 0.0832, 0.3773, 0.7002], ["O", 0.7098, 0.5148, 0.6884], ["O", 0.1744, 0.8257, 0.6315], ["O", 0.9983, 0.9798, 0.9635], ["O", 0.9298, 0.7727, 0.7011], ["O", 0.8284, 0.4058, 0.7911], ["La", 0.1372, 0.929, 0.6724], ["O", 0.3146, 0.1734, 0.9631], ["O", 0.4457, 0.4342, 0.7641], ["O", 0.9406, 0.1524, 0.7526], ["Be", 0.3139, 0.4997, 0.9511], ["O", 0.5973, 0.0678, 0.7607], ["La", 0.1029, 0.6648, 0.7659], ["La", 0.4959, 0.3139, 0.6721], ["Be", 0.1794, 0.6931, 0.6448], ["O", 0.8211, 0.1643, 0.6355], ["O", 0.3264, 0.1511, 0.6371], ["La", 0.1329, 0.6433, 0.9267], ["O", 0.8617, 0.673, 0.9647], ["O", 0.6934, 0.3721, 0.9635], ["O", 0.2673, 0.2685, 0.8331], ["O", 0.2979, 0.0207, 0.8562], ["O", 0.0433, 0.6254, 0.8765], ["O", 0.1811, 0.1748, 0.9147], ["O", 0.8515, 0.6702, 0.6363], ["Be", 0.1997, 0.2072, 0.9479], ["La", 0.5201, 0.7842, 0.9243], ["O", 0.7755, 0.9468, 0.6951], ["La", 0.7628, 0.2372, 0.9205], ["La", 0.9045, 0.9196, 0.7372], ["O", 0.4452, 0.7712, 0.6925]]}, "structure_after_r2scan": {"lattice_angstrom": [[9.228, 5.328, 0.0], [-9.228, 5.328, 0.0], [0.0, 0.0, 45.693]], "sites_fractional": [["Si", 0.006, 0.5027, 0.599], ["Si", 0.1656, 0.8298, 0.5969], ["Si", 0.0014, 0.997, 0.6014], ["Si", 0.1656, 0.3307, 0.6013], ["Si", 0.3313, 0.6682, 0.5984], ["Si", 0.3323, 0.1644, 0.6014], ["Si", 0.4993, 0.5004, 0.6028], ["Si", 0.6685, 0.8356, 0.6007], ["Si", 0.499, 0.9996, 0.5908], ["Si", 0.6663, 0.3329, 0.602], ["Si", 0.837, 0.6668, 0.6013], ["Si", 0.8341, 0.1662, 0.6011], ["C", 0.1675, 0.6663, 0.5835], ["C", 0.3325, 0.0001, 0.585], ["C", 0.1671, 0.1653, 0.587], ["C", 0.3334, 0.5, 0.5873], ["C", 0.5012, 0.833, 0.5853], ["C", 0.4999, 0.3335, 0.5879], ["C", 0.667, 0.6665, 0.5877], ["C", 0.8352, 0.0005, 0.5869], ["C", 0.6675, 0.1674, 0.5864], ["C", 0.834, 0.498, 0.5872], ["C", 0.0001, 0.8327, 0.5856], ["C", 1.0, 0.3322, 0.5866], ["Si", 0.166, 0.6656, 0.5436], ["Si", 0.3326, 0.0004, 0.5435], ["Si", 0.1666, 0.1667, 0.5455], ["Si", 0.333, 0.4992, 0.5455], ["Si", 0.5003, 0.8326, 0.5436], ["Si", 0.5, 0.3342, 0.5458], ["Si", 0.667, 0.6664, 0.5458], ["Si", 0.8346, 0.0001, 0.5454], ["Si", 0.6676, 0.1677, 0.5441], ["Si", 0.833, 0.4998, 0.5455], ["Si", 0.9991, 0.8329, 0.5448], ["Si", 0.0002, 0.3327, 0.5452], ["C", 0.1667, 0.5, 0.531], ["C", 0.3333, 0.8333, 0.531], ["C", 0.1667, 1.0, 0.531], ["C", 0.3333, 0.3333, 0.531], ["C", 0.5, 0.6667, 0.531], ["C", 0.5, 0.1667, 0.531], ["C", 0.6667, 0.5, 0.531], ["C", 0.8333, 0.8333, 0.531], ["C", 0.6667, 1.0, 0.531], ["C", 0.8333, 0.3333, 0.531], ["C", 0.0, 0.6667, 0.531], ["C", 0.0, 0.1667, 0.531], ["Si", 0.1667, 0.5, 0.4895], ["Si", 0.3333, 0.8333, 0.4895], ["Si", 0.1667, 1.0, 0.4895], ["Si", 0.3333, 0.3333, 0.4895], ["Si", 0.5, 0.6667, 0.4895], ["Si", 0.5, 0.1667, 0.4895], ["Si", 0.6667, 0.5, 0.4895], ["Si", 0.8333, 0.8333, 0.4895], ["Si", 0.6667, 1.0, 0.4895], ["Si", 0.8333, 0.3333, 0.4895], ["Si", 0.0, 0.6667, 0.4895], ["Si", 0.0, 0.1667, 0.4895], ["C", 0.1667, 0.6667, 0.4757], ["C", 0.3333, 0.0, 0.4757], ["C", 0.1667, 0.1667, 0.4757], ["C", 0.3333, 0.5, 0.4757], ["C", 0.5, 0.8333, 0.4757], ["C", 0.5, 0.3333, 0.4757], ["C", 0.6667, 0.6667, 0.4757], ["C", 0.8333, 0.0, 0.4757], ["C", 0.6667, 0.1667, 0.4757], ["C", 0.8333, 0.5, 0.4757], ["C", 0.0, 0.8333, 0.4757], ["C", 0.0, 0.3333, 0.4757], ["Si", 0.1667, 0.6667, 0.4344], ["Si", 0.3333, 0.0, 0.4344], ["Si", 0.1667, 0.1667, 0.4344], ["Si", 0.3333, 0.5, 0.4344], ["Si", 0.5, 0.8333, 0.4344], ["Si", 0.5, 0.3333, 0.4344], ["Si", 0.6667, 0.6667, 0.4344], ["Si", 0.8333, 0.0, 0.4344], ["Si", 0.6667, 0.1667, 0.4344], ["Si", 0.8333, 0.5, 0.4344], ["Si", 0.0, 0.8333, 0.4344], ["Si", 0.0, 0.3333, 0.4344], ["C", 1.0, 0.5, 0.4208], ["C", 0.1667, 0.8333, 0.4208], ["C", 0.0, 0.0, 0.4208], ["C", 0.1667, 0.3333, 0.4208], ["C", 0.3333, 0.6667, 0.4208], ["C", 0.3333, 0.1667, 0.4208], ["C", 0.5, 0.5, 0.4208], ["C", 0.6667, 0.8333, 0.4208], ["C", 0.5, 1.0, 0.4208], ["C", 0.6667, 0.3333, 0.4208], ["C", 0.8333, 0.6667, 0.4208], ["C", 0.8333, 0.1667, 0.4208], ["Si", 1.0, 0.5, 0.3793], ["Si", 0.1667, 0.8333, 0.3793], ["Si", 0.0, 0.0, 0.3793], ["Si", 0.1667, 0.3333, 0.3793], ["Si", 0.3333, 0.6667, 0.3793], ["Si", 0.3333, 0.1667, 0.3793], ["Si", 0.5, 0.5, 0.3793], ["Si", 0.6667, 0.8333, 0.3793], ["Si", 0.5, 1.0, 0.3793], ["Si", 0.6667, 0.3333, 0.3793], ["Si", 0.8333, 0.6667, 0.3793], ["Si", 0.8333, 0.1667, 0.3793], ["C", 0.1667, 0.6667, 0.3655], ["C", 0.3333, 0.0, 0.3655], ["C", 0.1667, 0.1667, 0.3655], ["C", 0.3333, 0.5, 0.3655], ["C", 0.5, 0.8333, 0.3655], ["C", 0.5, 0.3333, 0.3655], ["C", 0.6667, 0.6667, 0.3655], ["C", 0.8333, 0.0, 0.3655], ["C", 0.6667, 0.1667, 0.3655], ["C", 0.8333, 0.5, 0.3655], ["C", 0.0, 0.8333, 0.3655], ["C", 0.0, 0.3333, 0.3655], ["H", 0.1667, 0.6667, 0.3421], ["H", 0.3333, 0.0, 0.3421], ["H", 0.1667, 0.1667, 0.3421], ["H", 0.3333, 0.5, 0.3421], ["H", 0.5, 0.8333, 0.3421], ["H", 0.5, 0.3333, 0.3421], ["H", 0.6667, 0.6667, 0.3421], ["H", 0.8333, 0.0, 0.3421], ["H", 0.6667, 0.1667, 0.3421], ["H", 0.8333, 0.5, 0.3421], ["H", 0.0, 0.8333, 0.3421], ["H", 0.0, 0.3333, 0.3421], ["Si", 0.997, 0.4989, 0.0009], ["Si", 0.167, 0.8332, 0.0009], ["Si", 0.998, 0.9955, 0.9998], ["Si", 0.1669, 0.3322, 0.0004], ["Si", 0.3303, 0.6647, 0.0004], ["Si", 0.3304, 0.1679, 0.9997], ["Si", 0.4955, 0.5023, 0.9987], ["Si", 0.6664, 0.8351, 0.0008], ["Si", 0.4991, 0.0017, 0.9968], ["Si", 0.6684, 0.3383, 0.9993], ["Si", 0.8366, 0.6682, 0.0008], ["Si", 0.8335, 0.1661, 0.0007], ["C", 0.1653, 0.6658, 0.0139], ["C", 0.3343, 0.0022, 0.0128], ["C", 0.1635, 0.1648, 0.0137], ["C", 0.3315, 0.4995, 0.0144], ["C", 0.4979, 0.8342, 0.0128], ["C", 0.4991, 0.3355, 0.0122], ["C", 0.6661, 0.6664, 0.0125], ["C", 0.8339, 0.9999, 0.0143], ["C", 0.6658, 0.1684, 0.0123], ["C", 0.8325, 0.5007, 0.0148], ["C", 0.0005, 0.8333, 0.0147], ["C", 0.0005, 0.3334, 0.0133], ["Si", 0.1663, 0.6664, 0.0552], ["Si", 0.334, 0.0006, 0.0545], ["Si", 0.1657, 0.1659, 0.055], ["Si", 0.3331, 0.4997, 0.0552], ["Si", 0.4993, 0.8339, 0.0545], ["Si", 0.4999, 0.3338, 0.0544], ["Si", 0.6663, 0.6661, 0.0547], ["Si", 0.8338, 1.0, 0.0553], ["Si", 0.6659, 0.1667, 0.0544], ["Si", 0.8331, 0.5001, 0.0555], ["Si", 0.0, 0.8334, 0.0555], ["Si", 0.0002, 0.3333, 0.055], ["C", 0.1667, 0.5, 0.0688], ["C", 0.3333, 0.8333, 0.0688], ["C", 0.1667, 1.0, 0.0688], ["C", 0.3333, 0.3333, 0.0688], ["C", 0.5, 0.6667, 0.0688], ["C", 0.5, 0.1667, 0.0688], ["C", 0.6667, 0.5, 0.0688], ["C", 0.8333, 0.8333, 0.0688], ["C", 0.6667, 1.0, 0.0688], ["C", 0.8333, 0.3333, 0.0688], ["C", 0.0, 0.6667, 0.0688], ["C", 0.0, 0.1667, 0.0688], ["Si", 0.1667, 0.5, 0.1102], ["Si", 0.3333, 0.8333, 0.1102], ["Si", 0.1667, 1.0, 0.1102], ["Si", 0.3333, 0.3333, 0.1102], ["Si", 0.5, 0.6667, 0.1102], ["Si", 0.5, 0.1667, 0.1102], ["Si", 0.6667, 0.5, 0.1102], ["Si", 0.8333, 0.8333, 0.1102], ["Si", 0.6667, 1.0, 0.1102], ["Si", 0.8333, 0.3333, 0.1102], ["Si", 0.0, 0.6667, 0.1102], ["Si", 0.0, 0.1667, 0.1102], ["C", 0.1667, 0.6667, 0.124], ["C", 0.3333, 0.0, 0.124], ["C", 0.1667, 0.1667, 0.124], ["C", 0.3333, 0.5, 0.124], ["C", 0.5, 0.8333, 0.124], ["C", 0.5, 0.3333, 0.124], ["C", 0.6667, 0.6667, 0.124], ["C", 0.8333, 0.0, 0.124], ["C", 0.6667, 0.1667, 0.124], ["C", 0.8333, 0.5, 0.124], ["C", 0.0, 0.8333, 0.124], ["C", 0.0, 0.3333, 0.124], ["Si", 0.1667, 0.6667, 0.1653], ["Si", 0.3333, 0.0, 0.1653], ["Si", 0.1667, 0.1667, 0.1653], ["Si", 0.3333, 0.5, 0.1653], ["Si", 0.5, 0.8333, 0.1653], ["Si", 0.5, 0.3333, 0.1653], ["Si", 0.6667, 0.6667, 0.1653], ["Si", 0.8333, 0.0, 0.1653], ["Si", 0.6667, 0.1667, 0.1653], ["Si", 0.8333, 0.5, 0.1653], ["Si", 0.0, 0.8333, 0.1653], ["Si", 0.0, 0.3333, 0.1653], ["C", 1.0, 0.5, 0.179], ["C", 0.1667, 0.8333, 0.179], ["C", 0.0, 0.0, 0.179], ["C", 0.1667, 0.3333, 0.179], ["C", 0.3333, 0.6667, 0.179], ["C", 0.3333, 0.1667, 0.179], ["C", 0.5, 0.5, 0.179], ["C", 0.6667, 0.8333, 0.179], ["C", 0.5, 1.0, 0.179], ["C", 0.6667, 0.3333, 0.179], ["C", 0.8333, 0.6667, 0.179], ["C", 0.8333, 0.1667, 0.179], ["Si", 1.0, 0.5, 0.2204], ["Si", 0.1667, 0.8333, 0.2204], ["Si", 0.0, 0.0, 0.2204], ["Si", 0.1667, 0.3333, 0.2204], ["Si", 0.3333, 0.6667, 0.2204], ["Si", 0.3333, 0.1667, 0.2204], ["Si", 0.5, 0.5, 0.2204], ["Si", 0.6667, 0.8333, 0.2204], ["Si", 0.5, 1.0, 0.2204], ["Si", 0.6667, 0.3333, 0.2204], ["Si", 0.8333, 0.6667, 0.2204], ["Si", 0.8333, 0.1667, 0.2204], ["C", 0.1667, 0.6667, 0.2342], ["C", 0.3333, 0.0, 0.2342], ["C", 0.1667, 0.1667, 0.2342], ["C", 0.3333, 0.5, 0.2342], ["C", 0.5, 0.8333, 0.2342], ["C", 0.5, 0.3333, 0.2342], ["C", 0.6667, 0.6667, 0.2342], ["C", 0.8333, 0.0, 0.2342], ["C", 0.6667, 0.1667, 0.2342], ["C", 0.8333, 0.5, 0.2342], ["C", 0.0, 0.8333, 0.2342], ["C", 0.0, 0.3333, 0.2342], ["H", 0.1667, 0.6667, 0.2576], ["H", 0.3333, 0.0, 0.2576], ["H", 0.1667, 0.1667, 0.2576], ["H", 0.3333, 0.5, 0.2576], ["H", 0.5, 0.8333, 0.2576], ["H", 0.5, 0.3333, 0.2576], ["H", 0.6667, 0.6667, 0.2576], ["H", 0.8333, 0.0, 0.2576], ["H", 0.6667, 0.1667, 0.2576], ["H", 0.8333, 0.5, 0.2576], ["H", 0.0, 0.8333, 0.2576], ["H", 0.0, 0.3333, 0.2576], ["La", 0.2083, 0.3524, 0.8804], ["Be", 0.0123, 0.8294, 0.9524], ["O", 0.1777, 0.692, 0.6803], ["Be", 0.8431, 0.5142, 0.9536], ["O", 0.0015, 0.9881, 0.6371], ["O", 0.4731, 0.509, 0.9626], ["O", 0.1848, 0.3336, 0.9639], ["Be", 0.3189, 0.8026, 0.7], ["O", 0.5394, 0.215, 0.9026], ["O", 0.279, 0.1325, 0.7711], ["La", 0.6033, 0.9882, 0.6715], ["O", 0.2082, 0.496, 0.7626], ["O", 0.5477, 0.2816, 0.7935], ["O", 0.6768, 0.852, 0.9653], ["O", 0.1569, 0.8293, 0.9651], ["O", 0.6652, 0.3197, 0.6376], ["O", 0.3254, 0.6881, 0.6337], ["La", 0.4326, 0.0656, 0.7431], ["O", 0.7608, 0.4876, 0.8625], ["La", 0.708, 0.7037, 0.6706], ["Be", 0.5224, 0.4476, 0.7309], ["Be", 0.8814, 0.5588, 0.8858], ["O", 0.6555, 0.8423, 0.636], ["O", 0.3033, 0.525, 0.9175], ["O", 0.6477, 0.8147, 0.772], ["La", 0.8625, 0.2732, 0.744], ["O", 0.3379, 0.8249, 0.9041], ["La", 0.494, 0.2638, 0.848], ["La", 0.1202, 0.0114, 0.8167], ["O", 0.6741, 0.1792, 0.829], ["Be", 0.4195, 0.2797, 0.7778], ["Be", 0.8103, 0.5906, 0.7164], ["O", 0.1608, 0.3263, 0.637], ["O", 0.5152, 0.7768, 0.8515], ["O", 0.8348, 0.1526, 0.965], ["La", 0.5823, 0.4567, 0.9202], ["Be", 0.675, 0.2402, 0.7964], ["O", 0.7413, 0.1999, 0.6984], ["O", 0.8971, 0.5155, 0.7311], ["O", 0.3861, 0.9817, 0.6915], ["O", 0.4251, 0.4795, 0.7069], ["O", 0.3181, 0.6433, 0.9646], ["La", 0.2784, 0.7671, 0.852], ["La", 0.2839, 0.5195, 0.6715], ["O", 0.4617, 0.4298, 0.8777], ["O", 0.6884, 0.706, 0.9055], ["La", 0.8785, 0.4331, 0.6743], ["O", 0.04, 0.5283, 0.6343], ["O", 0.2974, 0.7992, 0.7355], ["La", 0.9395, 0.9567, 0.9011], ["La", 0.9776, 0.1429, 0.6717], ["O", 0.9476, 0.2953, 0.887], ["La", 0.334, 0.4981, 0.8083], ["O", 0.4954, 0.0047, 0.961], ["O", 0.3459, 0.7711, 0.8], ["O", 0.8435, 0.5058, 0.9185], ["La", 0.327, 0.024, 0.9252], ["La", 0.912, 0.3891, 0.8432], ["La", 0.7235, 0.5396, 0.7827], ["O", 0.0498, 0.8376, 0.9187], ["Be", 0.7723, 0.0012, 0.9515], ["O", 0.6817, 0.5979, 0.7359], ["La", 0.2058, 0.2732, 0.737], ["O", 0.1576, 0.1153, 0.6979], ["O", 0.5675, 0.5345, 0.8182], ["O", 0.9685, 0.7745, 0.7815], ["O", 0.9194, 0.9171, 0.8514], ["La", 0.4491, 0.6778, 0.7423], ["La", 0.6781, 0.6848, 0.8555], ["O", 0.1726, 0.4967, 0.8418], ["O", 0.7486, 0.0012, 0.9183], ["O", 0.9766, 0.4934, 0.965], ["O", 0.4919, 0.2864, 0.7251], ["La", 0.5938, 0.9348, 0.8087], ["O", 0.494, 0.5, 0.6391], ["O", 0.0738, 0.3554, 0.7], ["O", 0.7139, 0.4951, 0.6878], ["O", 0.1751, 0.821, 0.632], ["O", 0.9991, 0.977, 0.9637], ["O", 0.9188, 0.7604, 0.7045], ["O", 0.8411, 0.3941, 0.791], ["La", 0.1312, 0.909, 0.6743], ["O", 0.3154, 0.1738, 0.9638], ["O", 0.4392, 0.4265, 0.7647], ["O", 0.97, 0.1292, 0.7546], ["Be", 0.3135, 0.4963, 0.9514], ["O", 0.6444, 0.1182, 0.7706], ["La", 0.1032, 0.6541, 0.7637], ["La", 0.4812, 0.2981, 0.6727], ["Be", 0.1787, 0.6873, 0.6455], ["O", 0.8238, 0.1674, 0.6366], ["O", 0.33, 0.1427, 0.6364], ["La", 0.1255, 0.6335, 0.9249], ["O", 0.8618, 0.6702, 0.9647], ["O", 0.6901, 0.3692, 0.9635], ["O", 0.2538, 0.2611, 0.8312], ["O", 0.2917, 0.9978, 0.8433], ["O", 0.0392, 0.6196, 0.8754], ["O", 0.1789, 0.1666, 0.9153], ["O", 0.8467, 0.6703, 0.6365], ["Be", 0.197, 0.2025, 0.9484], ["La", 0.518, 0.7751, 0.9226], ["O", 0.7726, 0.931, 0.6967], ["La", 0.7597, 0.2317, 0.9205], ["La", 0.8625, 0.8834, 0.7424], ["O", 0.4483, 0.7614, 0.695]]}, "definitions": "The barrier for holes is the channel's valence edge less the insulator's, and that for electrons is the insulator's conduction edge less the channel's. By our own rule, the glass's valence edge passes over one filled level for every 20 anions, which in oxides usually puts it 0.2 to 0.7 eV under the highest, and with nitrogen can put it further. Its conduction edge passes over up to as many empty levels that are spread over fewer than ten atoms.", "run_times": ["r²SCAN and HSE06 on the channel's crystal (8 atoms): 8 s on 16 vCPUs (Intel Xeon).", "melt, quench and vibrations of the glass with PET-MAD, 6 runs (101 atoms): 2,463 to 2,629 s each on 4 vCPUs (AMD EPYC).", "r²SCAN relaxation of the glass in the DFT code, 6 runs (101 atoms): 337 to 591 s each on 16 vCPUs (AMD EPYC, Intel Xeon).", "levels of the glass in the DFT code, once with HSE06 and twice with dielectric-dependent PBE0, 6 runs (101 atoms): 236 to 787 s each on 16 vCPUs (AMD EPYC, Intel Xeon).", "melt and quench of the insulator on the channel with PET-MAD, 10 runs (274 atoms): 826 to 1,946 s each on 16 vCPUs (AMD EPYC, Intel Xeon).", "r²SCAN relaxation of the stack in the DFT code, 10 runs (370 atoms): 207 to 620 s each on 16 vCPUs (AMD EPYC, Intel Xeon)."]}